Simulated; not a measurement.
{"formula": "GeSi2As3", "space_group": "C2/m", "property": "refractive index and optical absorption", "method": {"name": "r²SCAN+rVV10 by independent particles, moved to HSE06's gap, without excitons, local fields, phonons or spin–orbit coupling", "program": "dft", "known_error": "In our tests on 54 crystals with direct gaps over 1.2 eV, it missed the refractive index measured below the gap by 3% on average, while Abbe numbers were about a quarter too high, and absorption near the edge was often only half the measured."}, "notes": ["Local fields would lower the index and the absorption most for light polarised perpendicular to its layers. In our tests on four layered semiconductors, that index less the one within the layers was 0.2 to 0.6 too high, so a large birefringence may be half the real one, and a small one many times too small or of the wrong sign.", "The onsets share the error of HSE06's gap. In our tests on 150 semiconductors to which it gave 1 to 4 eV, HSE06 missed the measured gap by 0.3 eV on average, and was up to about 1 eV too narrow in ionic ones.", "Coordinates of k are in the reciprocal axes of the conventional cell."], "caution": "Some of these results are doubtful; see the notes after them.", "structure": {"cell": {"a": 16.259, "b": 3.701, "c": 9.627, "beta": 106.33}, "sites": [["Ge", "4i", 0.2391, 0, 0.296], ["Si", "4i", 0.1294, 0, 0.4166], ["Si", "4i", 0.4334, 0, 0.9124], ["As", "4i", 0.1498, 0, 0.0443], ["As", "4i", 0.1599, 0, 0.6723], ["As", "4i", 0.4617, 0, 0.6795]], "relaxed_in": "r²SCAN+rVV10", "starting_structure": "a calculated one from the Open Quantum Materials Database"}, "values": {"refractive_index_at_long_wavelengths": 3.27, "electronic_permittivity": 10.7, "refractive_index_at_589_nm": 3.84, "refractive_index_at_589_nm_by_polarisation": {"at 43° from c": 3.83, "along b": 3.84, "at 27° from a": 3.86}, "birefringence_at_long_wavelengths": 0.165, "birefringence_at_589_nm": 0.031, "abbe_number": null, "onset_of_direct_absorption_at_1_per_μm_eV": 1.84, "onset_above_band_gap_eV": 0.47, "onset_of_direct_absorption_at_10_per_μm_eV": 2.56, "direct_absorption_at_589_nm_per_μm": 2.8, "efficiency_of_an_ideal_solar_cell_0.5_μm_thick_by_direct_absorption_percent": 20.4}, "ground_state": {"method": "r²SCAN+rVV10", "program": "dft", "energy_above_hull_meV_per_atom": 8, "magnetic_order": "none"}, "notes_on_the_results": {"notes": ["Every transition is moved up by 0.30 eV, which makes the least direct gap 1.49 eV, as in HSE06. The band gap in HSE06 is 1.37 eV, and without phonons nothing is absorbed between the two.", "The transition across r²SCAN+rVV10's least direct gap, at the zone-boundary point k = (1, 0, −0.5), is weak: its Kane energy 2|p|²/m is 0.69 eV, as a mean over polarisations. That is summed over the 2 transitions within about 0.03 eV of the lowest. The first transition at that point whose mean Kane energy is 1 eV or more lies 0.43 eV higher.", "Direct absorption that is under 1 per μm, but can still matter in a thick piece, begins at the least direct gap of 1.49 eV.", "Some polarisation reaches 1 per μm at 1.75 eV, and at 2.10 eV all of them do, a spread of 0.36 eV. The first polarisation lies at 8° from a and the last at 31° from c, 67° apart.", "Up to 8 eV, the mean ε₂, smoothed by 0.1 eV, has a peak of 24 at 4.5 eV.", "Light of 589 nm lies above the direct gap, so the index there is the real part of a complex one, which we haven't tested and which can change fast with the wavelength. The mean index rises by 0.2774 from 656 to 486 nm, for an Abbe number of 10.3, which doesn't count, since the crystal absorbs at or near those wavelengths.", "Sunlight (AM1.5G) offers 34.0 mA/cm² above the band gap of 1.37 eV, of which a film 500 nm thick on a mirror, with no reflection at its front, absorbs 20.8 by direct transitions. With only the radiative loss of a perfect absorber with that gap, a film's efficiency would be 20.4%.", "The remaining notes are on the crystal's structure and ground state.", "The crystal lies 8 meV per atom above another structure of this formula, one from OQMD in space group C2/m too but with its atoms arranged differently.", "At its size, the gap in r²SCAN+rVV10 is typically 20 to 40% too narrow, by our tests, and can be under half the real one."]}, "run_times": {"this_property": ["HSE06 single point with band energies (12 atoms, 60 k-points, bands at 5 k-points): 33 s on 16 vCPUs (AMD EPYC).", "r²SCAN+rVV10 single point with independent-particle optics (12 atoms, 60 k-points, 119 bands, k·p interpolation between the k-points): 45 s on 4 vCPUs (AMD EPYC).", "r²SCAN+rVV10 single point with independent-particle optics (12 atoms, 60 k-points, 1 k-point for the optics, 18 empty bands): 28 s on 4 vCPUs (AMD EPYC).", "Together these used 14 vCPU-minutes."]}}